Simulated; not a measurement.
{"material": "amorphous SiO₂/largely crystalline HfO₂ with an oxide layer of 50% Hg and 50% Yb", "family": "dipole layers between amorphous silica and largely crystalline hafnia", "design": {"dopant": "Yb", "codopant": "Hg", "share": 50}, "added_cations_1e14_per_cm2": {"Hg": 3.63, "Yb": 3.63}, "method": "Learned potentials made this structure. NEP89 quenched the two films, and PET-MAD relaxed them, and then, with every mass set to 25 u, melted the middle of the stack at 5000 K, held it at 3200 K for 4.5 ps, cooled it to 1400 K in 9 ps and then to 100 K, and relaxed it. r²SCAN in VASP at 420 eV (PAW, Γ point, dipole correction) then relaxed it for up to 12 steps, towards 0.12 eV/Å. Atoms tagged 0 stayed where the potentials put them, and those tagged 2 moved as one body. A threshold shift is the vacuum step of a blank, which is the same stack with a layer of HfO₂, less this stack's. The learned potential is poor for open 4f shells, so it melted Lu in place of Yb, and only the DFT relaxation tells the two apart. There Yb is trivalent, with its 4f electrons held in the core, so their levels are left out of the gap. Our DFT code has no PAW file of Eu, Gd or Yb with 4f in the core, so VASP calculated these cells. The undoped ones are our DFT code's.", "check_against_measurements": "This method missed its check: for six elements, differences between mean shifts were 0.32 V off, where 0.25 was allowed and predicting no change gives 0.44. That supports a large change's direction, and not its size. The other quantities are unchecked. No measured shift was compared for Hg. No measured shift was compared for Yb.", "limits": "There is no silicon channel, gate metal or fixed charge, and the layer was put at the interface by hand. The potentials have no explicit long-range electrostatics. PET-MAD's energies favour large dipoles more than r²SCAN's do, so it probably exaggerates differences between layers. The slab's free faces can set its gap. The melt's height is fixed by an assumed volume for each oxide, which the added thickness mostly repeats.", "note": "This is one small glass. Its step scatters from glass to glass by 0.6 to 1.2 V, depending on the layer, so only the mean of many is a prediction. A state's shares are of its weight inside VASP's PAW spheres, and another division would give other shares.", "zero_of_the_shifts": "The blank only adds HfO₂ to HfO₂, which should shift nothing, yet its vacuum step lies 0.26 ± 0.05 V from that of the stack with no layer, for an unknown cause. So the zero of these shifts is unsure by about that much, and those from the blank were mostly more negative than the measured ones.", "left_out_of_the_mean_because": "the gap was under 0.2 eV", "r2SCAN": {"vacuum_step_hafnia_less_silica_eV": -0.75, "slab_gap_eV": 0.018, "highest_filled_state_shares": {"O": 0.85, "Si": 0.0, "Hf": 0.05, "Yb": 0.06, "Hg": 0.04}, "lowest_empty_state_shares": {"O": 0.69, "Si": 0.0, "Hf": 0.04, "Yb": 0.02, "Hg": 0.25}, "threshold_shift_V": -0.248, "largest_force_left_eV_per_angstrom": 0.507, "dopants": {"Hg": {"effective_coordination_number": 3.35, "oxygen_bond_angstrom": 2.297, "share_of_its_oxygens_on_Si": 0.67, "share_of_its_oxygens_on_Hf": 0.33}, "Yb": {"effective_coordination_number": 5.01, "oxygen_bond_angstrom": 2.17, "share_of_its_oxygens_on_Si": 0.33, "share_of_its_oxygens_on_Hf": 0.6}}, "Si_O_Si_bridges": 42, "oxygens_on_one_Si": 12, "O_O_bonds": 0}, "structure_from_the_learned_potentials": {"cell_angstrom": [10.5, 10.5, 29.0], "elements": "O O Si Si Si Si O Si O O O Si O O O O O O O O Si Si Si Si O O O O O O O Si O O O O O O Si O Si O O O Si Si Si Si O O Si Si Si O O O Si O O O O O O Si Si Si O O O O O O Hf O O O Hf O Hf O O Hf Hf O Hf O O O O Hf O Hf Hf O O O O O O O O O O O O O O O O Hf O O Hf Hf O Hf O O O O Hf Hf Hf O Hf Hf Hf Hf O O O O O O Hf O O O O Hf Hf O O Hf Yb O Hg O O Yb O Yb O Yb O O O Hg O O Hg Hg", "tags": "010000111110011101010010010000100010011011011011111011111011000100110000112111222221222122211122112221212111111212222112121212211211222112112121111111111111111111", "positions_angstrom": [[1.488, 1.186, 6.88], [3.386, 1.651, 9.356], [5.208, 3.607, 6.224], [2.001, 6.512, 8.445], [0.108, 1.765, 7.574], [2.524, 10.424, 6.654], [8.659, 2.698, 11.023], [8.404, 1.22, 11.651], [0.678, 7.3, 15.433], [7.654, 10.301, 14.867], [5.744, 1.603, 14.953], [10.142, 4.735, 7.874], [2.964, 9.984, 8.173], [1.096, 9.064, 12.402], [4.444, 10.079, 10.497], [0.103, 10.35, 15.08], [0.076, 7.246, 5.08], [2.828, 7.772, 13.607], [6.92, 10.474, 6.092], [4.98, 6.423, 13.91], [5.449, 0.636, 6.426], [6.545, 5.991, 6.366], [3.624, 6.32, 10.819], [3.738, 6.014, 6.089], [5.057, 3.62, 7.84], [6.682, 3.922, 9.894], [7.717, 6.801, 5.61], [5.443, 2.107, 5.747], [2.614, 6.814, 5.256], [1.752, 9.341, 5.722], [2.339, 6.864, 9.949], [5.653, 4.68, 8.904], [9.348, 0.839, 7.065], [1.266, 7.563, 7.449], [6.788, 7.117, 12.277], [9.539, 5.99, 7.054], [3.376, 6.123, 7.674], [9.531, 5.057, 15.997], [8.238, 4.1, 10.35], [9.103, 8.836, 6.195], [5.948, 7.665, 13.517], [0.564, 1.842, 9.137], [10.342, 3.314, 7.094], [1.046, 3.24, 14.939], [7.262, 1.325, 14.47], [9.23, 7.217, 6.01], [3.375, 6.264, 13.654], [8.314, 6.908, 11.814], [4.535, 5.275, 9.935], [9.104, 4.368, 9.032], [1.928, 1.795, 10.066], [4.172, 0.146, 9.051], [7.222, 9.089, 15.804], [7.327, 1.37, 12.823], [10.174, 9.634, 10.038], [4.312, 7.638, 11.312], [0.418, 10.123, 11.428], [7.96, 9.428, 8.29], [2.001, 3.082, 11.05], [7.841, 0.127, 10.583], [6.523, 4.466, 5.798], [3.907, 4.44, 5.661], [3.986, 0.092, 5.906], [8.56, 9.366, 9.83], [1.427, 7.761, 5.832], [8.323, 10.082, 6.863], [8.444, 5.35, 11.32], [3.116, 5.539, 12.163], [5.176, 6.732, 5.899], [1.083, 5.178, 8.485], [6.45, 5.825, 8.016], [5.37, 0.556, 8.046], [7.655, 1.816, 19.762], [0.452, 10.337, 18.283], [7.503, 4.29, 22.097], [2.848, 10.445, 13.737], [5.725, 9.959, 18.576], [9.231, 5.527, 20.259], [7.504, 8.071, 23.476], [0.508, 6.825, 21.895], [4.003, 4.296, 22.107], [5.754, 5.407, 22.381], [4.002, 8.074, 23.482], [9.562, 7.857, 19.374], [5.754, 0.163, 22.389], [0.503, 4.295, 22.107], [9.253, 1.526, 23.869], [5.878, 9.366, 16.635], [2.252, 1.53, 23.876], [4.003, 2.826, 23.5], [5.754, 1.528, 23.867], [0.568, 6.458, 19.709], [7.657, 6.813, 19.758], [10.374, 2.402, 17.676], [2.254, 9.223, 23.913], [2.253, 3.975, 23.92], [8.345, 2.33, 15.049], [2.566, 9.452, 16.416], [9.25, 3.971, 23.918], [0.506, 9.549, 22.097], [3.996, 1.577, 21.914], [6.997, 7.779, 14.815], [2.252, 6.78, 23.86], [5.786, 0.682, 20.245], [7.502, 1.573, 21.911], [9.368, 2.848, 19.99], [8.519, 8.613, 16.67], [4.282, 8.684, 19.154], [7.135, 8.663, 19.253], [3.533, 9.298, 12.209], [5.809, 4.35, 16.144], [3.991, 6.825, 21.896], [2.426, 9.631, 18.432], [0.505, 8.073, 23.481], [5.755, 9.218, 23.908], [2.253, 0.168, 22.394], [7.503, 9.545, 22.09], [2.31, 5.597, 20.353], [4.155, 5.882, 17.99], [4.002, 9.55, 22.097], [1.463, 9.069, 14.692], [0.503, 2.826, 23.501], [3.757, 1.905, 19.805], [9.254, 6.776, 23.848], [9.066, 9.559, 18.517], [9.253, 5.406, 22.38], [2.253, 5.413, 22.385], [3.839, 6.756, 19.648], [4.858, 3.338, 19.23], [5.756, 3.972, 23.919], [5.771, 5.942, 20.185], [2.221, 0.264, 20.225], [5.752, 6.778, 23.847], [0.505, 1.578, 21.914], [7.503, 2.824, 23.497], [2.034, 2.79, 19.584], [9.194, 0.286, 20.227], [9.252, 9.216, 23.906], [7.297, 3.234, 18.461], [5.781, 4.654, 18.004], [9.255, 0.162, 22.39], [7.512, 5.839, 18.067], [7.502, 6.819, 21.893], [0.433, 1.668, 19.542], [10.223, 1.785, 15.68], [9.871, 0.677, 12.137], [4.483, 3.077, 11.907], [1.77, 0.437, 10.961], [7.579, 0.486, 18.195], [9.129, 6.902, 15.169], [2.813, 5.263, 14.734], [1.154, 5.237, 16.076], [1.941, 7.805, 19.078], [9.169, 4.232, 18.06], [0.593, 5.326, 18.14], [5.234, 9.094, 13.324], [9.268, 7.109, 13.066], [5.156, 3.774, 14.324], [8.392, 7.898, 10.49], [3.969, 0.614, 18.208], [1.494, 3.17, 13.018], [4.226, 0.201, 15.426]]}, "structure_after_r2SCAN": {"cell_angstrom": [10.5, 10.5, 29.0], "elements": "O O Si Si Si Si O Si O O O Si O O O O O O O O Si Si Si Si O O O O O O O Si O O O O O O Si O Si O O O Si Si Si Si O O Si Si Si O O O Si O O O O O O Si Si Si O O O O O O Hf O O O Hf O Hf O O Hf Hf O Hf O O O O Hf O Hf Hf O O O O O O O O O O O O O O O O Hf O O Hf Hf O Hf O O O O Hf Hf Hf O Hf Hf Hf Hf O O O O O O Hf O O O O Hf Hf O O Hf Yb O Hg O O Yb O Yb O Yb O O O Hg O O Hg Hg", "tags": "010000111110011101010010010000100010011011011011111011111011000100110000112111222221222122211122112221212111111212222112121212211211222112112121111111111111111111", "positions_angstrom": [[1.488, 1.186, 6.88], [3.394, 1.642, 9.386], [5.208, 3.607, 6.224], [2.001, 6.512, 8.445], [0.108, 1.765, 7.574], [2.524, 10.424, 6.654], [8.677, 2.674, 10.938], [8.375, 1.219, 11.571], [0.576, 7.321, 15.398], [7.496, 10.244, 14.631], [5.532, 1.49, 14.706], [10.142, 4.735, 7.874], [2.964, 9.984, 8.173], [1.056, 9.104, 12.446], [4.426, 10.043, 10.493], [0.041, 10.386, 15.036], [0.076, 7.246, 5.08], [2.761, 7.77, 13.577], [6.92, 10.474, 6.092], [4.883, 6.373, 13.885], [5.449, 0.636, 6.426], [6.545, 5.991, 6.366], [3.596, 6.291, 10.8], [3.738, 6.014, 6.089], [5.057, 3.62, 7.84], [6.678, 3.928, 9.899], [7.717, 6.801, 5.61], [5.443, 2.107, 5.747], [2.614, 6.814, 5.256], [1.752, 9.341, 5.722], [2.332, 6.898, 9.946], [5.653, 4.68, 8.904], [9.348, 0.839, 7.065], [1.266, 7.563, 7.449], [6.739, 7.051, 12.293], [9.539, 5.99, 7.054], [3.376, 6.123, 7.674], [9.429, 5.04, 15.916], [8.235, 4.1, 10.337], [9.103, 8.836, 6.195], [5.864, 7.604, 13.5], [0.556, 1.81, 9.141], [10.342, 3.314, 7.094], [0.89, 3.206, 14.916], [7.119, 1.284, 14.301], [9.23, 7.217, 6.01], [3.272, 6.243, 13.618], [8.271, 6.88, 11.812], [4.521, 5.271, 9.927], [9.098, 4.408, 9.035], [1.918, 1.768, 10.062], [4.172, 0.146, 9.051], [7.113, 9.133, 15.71], [7.235, 1.414, 12.681], [10.146, 9.558, 10.066], [4.303, 7.601, 11.324], [0.378, 10.13, 11.415], [7.96, 9.428, 8.29], [1.976, 3.056, 11.044], [7.817, 0.083, 10.558], [6.523, 4.466, 5.798], [3.907, 4.44, 5.661], [3.986, 0.092, 5.906], [8.531, 9.314, 9.823], [1.427, 7.761, 5.832], [8.323, 10.082, 6.863], [8.433, 5.317, 11.361], [3.046, 5.525, 12.131], [5.176, 6.732, 5.899], [1.083, 5.178, 8.485], [6.45, 5.825, 8.016], [5.37, 0.556, 8.046], [7.558, 1.985, 19.688], [0.342, 10.524, 18.139], [7.383, 4.527, 21.966], [2.808, 10.467, 13.692], [5.626, 10.151, 18.501], [9.107, 5.735, 20.122], [7.384, 8.308, 23.345], [0.389, 7.061, 21.764], [3.884, 4.532, 21.976], [5.634, 5.643, 22.25], [3.882, 8.31, 23.351], [9.436, 8.067, 19.279], [5.634, 0.399, 22.258], [0.384, 4.532, 21.976], [9.134, 1.762, 23.738], [5.776, 9.53, 16.536], [2.133, 1.766, 23.745], [3.884, 3.062, 23.369], [5.634, 1.764, 23.736], [0.448, 6.692, 19.62], [7.546, 7.021, 19.65], [10.236, 2.598, 17.607], [2.134, 9.459, 23.782], [2.134, 4.211, 23.789], [8.134, 2.274, 15.0], [2.504, 9.495, 16.293], [9.13, 4.207, 23.787], [0.387, 9.786, 21.966], [3.876, 1.813, 21.782], [6.864, 7.751, 14.836], [2.132, 7.016, 23.729], [5.658, 0.902, 20.106], [7.382, 1.809, 21.78], [9.27, 3.023, 19.889], [8.407, 8.763, 16.608], [4.168, 8.895, 19.039], [7.025, 8.87, 19.142], [3.509, 9.242, 12.142], [5.603, 4.352, 16.131], [3.872, 7.062, 21.765], [2.314, 9.823, 18.344], [0.386, 8.309, 23.35], [5.636, 9.455, 23.777], [2.134, 0.405, 22.263], [7.384, 9.782, 21.959], [2.187, 5.828, 20.224], [4.031, 6.086, 17.891], [3.882, 9.786, 21.966], [1.311, 9.029, 14.618], [0.384, 3.062, 23.37], [3.654, 2.067, 19.681], [9.135, 7.012, 23.718], [8.952, 9.75, 18.427], [9.134, 5.642, 22.25], [2.133, 5.649, 22.254], [3.711, 6.978, 19.557], [4.702, 3.545, 19.098], [5.637, 4.208, 23.788], [5.653, 6.155, 20.037], [2.113, 0.464, 20.081], [5.632, 7.015, 23.716], [0.386, 1.814, 21.783], [7.384, 3.06, 23.366], [1.945, 2.945, 19.413], [9.096, 0.482, 20.098], [9.132, 9.452, 23.775], [7.144, 3.477, 18.51], [5.656, 4.876, 17.955], [9.135, 0.399, 22.259], [7.396, 6.05, 17.941], [7.382, 7.055, 21.762], [0.321, 1.853, 19.429], [10.04, 1.812, 15.675], [9.829, 0.68, 12.108], [4.477, 3.048, 11.793], [1.756, 0.391, 10.943], [7.466, 0.684, 18.084], [9.025, 6.947, 15.179], [2.679, 5.253, 14.69], [1.034, 5.196, 16.03], [1.826, 8.032, 18.988], [9.063, 4.444, 18.085], [0.462, 5.536, 18.067], [5.151, 9.044, 13.314], [9.216, 7.162, 13.063], [5.124, 3.748, 14.259], [8.32, 7.848, 10.475], [3.868, 0.781, 18.056], [1.388, 3.151, 12.989], [4.151, 0.02, 15.339]]}, "run_times": ["melt and quench of 2 cells with the learned potential PET-MAD, 64 runs (162 atoms): 2,066 to 5,110 s each on 4 vCPUs (AMD EPYC, Intel Xeon).", "r²SCAN relaxation in VASP, 114 runs (162 atoms): 1,235 to 19,064 s each on 16 vCPUs (AMD EPYC, Intel Xeon).", "HSE06 single point in VASP, 3 runs (162 atoms): 1,603 to 1,974 s each on 16 vCPUs (AMD EPYC)."]}